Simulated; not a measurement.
{"title": "an adsorbed RuO₂F taking F from the terrace, and leaving as RuO₂F₂, on Ru(10-10) with 9 F on the cell's terrace", "sort": "a metal adatom's uptake of a ligand, and its desorption", "process": "chemical etching, by neutral molecules or atoms in a vacuum, with no ions, light or solvent", "equation": "*RuO₂F + *F → RuO₂F₂(g)", "notation": "A star marks an atom or group that is bound to the metal, and (g) one molecule in the gas. The adatom is written with every ligand that touches it, whether or not that also touches the terrace.", "surface": "Ru(10-10), with one Ru adatom as *RuO₂F, and 9 further F on the terrace in each cell (9.8 per nm²). A learned potential relaxed 240 arrangements, and DFT 3 of the lowest that have just those ligands on the adatom, a further F near it and a whole terrace. The lowest that kept those ligands and the terrace in DFT began the search for paths. But the energies count from a form that r²SCAN+rVV10 puts about 0.09 eV lower. It came from a later check, which compared the minima that DFT had already met with any new ones that a learned potential proposed and DFT relaxed, with the further F at any distance. Another may be lower still.", "series": [{"series": "A metal's adatom takes a ligand from the terrace and desorbs (the element that it takes: F; the atoms of that element that it already has: 1; its other ligands, which are O atoms: 2; the atoms of that element on the cell's terrace: 9)", "what_changes": "the metal and its face", "here": "Ru on Ru(10-10)"}, {"series": "A metal's adatom takes a ligand from the terrace and desorbs (the metal and its face: Ru on Ru(10-10); the element that it takes: F; its other ligands, which are O atoms: 2; the atoms of that element on the cell's terrace: 9)", "what_changes": "the atoms of that element that it already has", "here": 1}, {"series": "A metal's adatom takes a ligand from the terrace and desorbs (the metal and its face: Ru on Ru(10-10); the element that it takes: F; the atoms of that element that it already has: 1; the atoms of that element on the cell's terrace: 9)", "what_changes": "its other ligands, which are O atoms", "here": 2}, {"series": "A metal's adatom takes a ligand from the terrace and desorbs (the metal and its face: Ru on Ru(10-10); the element that it takes: F; the atoms of that element that it already has: 1; its other ligands, which are O atoms: 2)", "what_changes": "the atoms of that element on the cell's terrace", "here": 9}], "method": {"slab": "The slab was cut from the bulk crystal, with 8 atomic layers. The lowest 4 are held at the bulk's places. For this record DFT relaxed all but the 32 held atoms of the slab's 77 (Ru₆₅O₂F₁₀), in a periodic cell of 10.79 by 10.07 Å at 122° (0.92 nm²) that is 25 Å high.", "dft": "Plane-wave PAW DFT, with a cutoff of 570 eV (around which the plane waves fade out), a 3×3 mesh of k-points centred on Γ, Gaussian smearing of 0.2 eV and a dipole correction. Each gas is one molecule in a box, at the same cutoff. Structures were converged on r²SCAN+rVV10's own forces, to 0.03 eV/Å unless a doubt says otherwise, by our optimiser, in which a learned potential only chooses the next point. Each energy is then a single point with a search for lower electronic states, magnetic ones included. The values in rev-vdW-DF2 and RPBE are such single points on r²SCAN+rVV10's structures, and not those methods' own minima or saddles. RPBE has no dispersion term, so can put a state that dispersion binds, as it does a large adsorbed molecule, far too high.", "search": "Paths were searched with the potential PET-MAD (PET-MAD-S 1.6, learned from r²SCAN without spin), with D3(BJ) added. From 8 choices of reacting atoms it relaxed 380 poses with the bonds half made, tried to climb from 38 of them to saddles, and drove the bonds from 40 other starts, and found 58 paths, repeats included. The choices were of these sorts: with F pulled along the terrace; with F pulled off the terrace. 7 of the lowest paths were then tried in DFT. The record gives the lowest, preferring those without side reactions. A lower path, or another reaction altogether, may exist. Beside those counts, a second search from 61 new starts, with another learned potential, offered DFT one further path.", "zero_point_terms": "They are harmonic, from the vibrations of 8 atoms at and around the reacting bonds, with all the others held.", "warnings": "The optimiser's points go through the program's interface for dynamics, which can warn of a trajectory's energy whenever the search jumps to an unrelated structure. A real change of electronic state at a given structure shows against its single point, and is then listed as a doubt."}, "known_errors": ["This sort of step hasn't been checked against measurements. In a related check of 14 measured bonds of H, O, Cl and I atoms to metals, r²SCAN+rVV10 overbound by a mean 12% (28% in the four with a halogen), where RPBE erred by 5%.", "In 25 such steps whose site and path were searched again, from other seeds and harder, the barrier moved by a mean 0.09 eV (16%). It fell by 0.1 to 0.2 eV in four, and rose by 0.1 to 0.5 eV in six. ", "Energies are electronic ones, extrapolated to no smearing, with no zero-point, thermal or entropy terms and no spin–orbit coupling. They hold for this slab and coverage, and the slab's size wasn't varied for this case.", "The adatom stands for one that a step edge, an ion or earlier etching has supplied, and the cost of making it isn't included. Real metals often etch through a thicker reacted layer, or as dimers and trimers, which weren't calculated."], "doubts": ["Some of these results are doubtful; see the notes after them."], "reacting_bonds": {"mechanism_searched": "The adatom binds one more F, which may also stay bound to the terrace. The path ends at the adsorbed RuO₂F₂, if that has a minimum, and the desorption is then given only as an energy.", "bonds_to_form": ["Ru65–F69"]}, "outcome": "No barrier was found along this path. DFT followed it downhill to the reacted state. It starts 0.10 eV above the surface before the step. That took a rough scan of the bonds' lengths out of a shallow minimum, which rose by no more than 0.01 eV. The step's largest rise is from the path's end to the products apart. At the path's end the new ligand is on 1 terrace atom.", "values": [{"quantity": "barrier from the path's start to its end", "definition": "No saddle was found, in r²SCAN+rVV10. The other methods didn't test that.", "eV": {"r²SCAN+rVV10": 0.0}}, {"quantity": "largest rise", "definition": "Each method's own largest rise from one state to a later one, between the reactants and the products, among the states that it calculated. In r²SCAN+rVV10 it's from the path's end to the products apart.", "eV": {"r²SCAN+rVV10": 5.39, "rev-vdW-DF2": 4.48, "RPBE": 2.19}, "agreement": "The slab's 2 methods with dispersion span 0.91 eV, or 17% of r²SCAN+rVV10's value.", "zero_point_term_to_add_eV": {"r²SCAN+rVV10": -0.03}}, {"quantity": "reaction energy", "definition": "The energy of the products apart less that of the surface before the step. It's negative where the step releases energy. The surface after is the lowest of 3 relaxed forms.", "eV": {"r²SCAN+rVV10": 4.72, "rev-vdW-DF2": 4.04, "RPBE": 1.93}, "agreement": "The slab's 2 methods with dispersion agree on the sign, and span 0.68 eV, or 14% of r²SCAN+rVV10's value. RPBE, without dispersion, has the same sign as r²SCAN+rVV10.", "zero_point_term_to_add_eV": {"r²SCAN+rVV10": -0.03}}, {"quantity": "reaction energy before anything leaves", "definition": "The energy of the path's end less that of the surface before the step. The path's end may not be the adsorbed product's lowest form.", "eV": {"r²SCAN+rVV10": -0.66, "rev-vdW-DF2": -0.44}, "zero_point_term_to_add_eV": {"r²SCAN+rVV10": 0.0}}, {"quantity": "desorption energy of what leaves", "definition": "The energy of the products apart less that of the path's end. It includes the surface's relaxation afterwards, and no barrier to it was searched for. The path's end may not be the adsorbed product's lowest form.", "eV": {"r²SCAN+rVV10": 5.39, "rev-vdW-DF2": 4.48, "RPBE": 2.19}, "agreement": "The slab's 2 methods with dispersion agree on the sign, and span 0.91 eV, or 17% of r²SCAN+rVV10's value. RPBE, without dispersion, has the same sign as r²SCAN+rVV10.", "zero_point_term_to_add_eV": {"r²SCAN+rVV10": -0.03}}], "notes": ["In the surface after the step the other adsorbed F atoms are in the lowest arrangement that was relaxed for this record, so the energies to the gas include their rearranging.", "A separate search found no form of the adsorbed product that lies more than 0.05 eV below the path's end in r²SCAN+rVV10.", "In rev-vdW-DF2 the atoms' moments differ much from r²SCAN+rVV10's in the surface before the step, the path's end and the surface after the step.", "In RPBE the atoms' moments differ much from r²SCAN+rVV10's in the surface before the step, the path's end and the surface after the step."], "states": {"about": "All of these are r²SCAN+rVV10's, unless a key names another method. An atom's number is its place in the cell, and a bonded neighbour is any atom within about 1.3 times the sum of the covalent radii, which at a saddle can be a mere contact. Energies count from the surface before the step, with any arriving gas far away. Atoms' moments are Hirshfeld's. Where a molecule has no bound empty level, its LUMO is a state of its box. A d band's centre is taken from 10 eV below the Fermi level to 5 eV above. The dipole is the whole cell's, and is positive where its positive end is on top.", "in_order": [{"state": "the surface before the step", "is": "a minimum", "energy_eV": 0.0, "lengths_Å": {"Ru65–F69": 4.0}, "bonded_neighbours_Å": {"Ru65": "F68 1.86, O66 2.05, O67 2.07, Ru63 2.45, Ru49 2.54, Ru62 2.56, Ru55 2.60", "F69": "Ru57 2.16, Ru59 2.19, Ru51 2.23"}, "bader_charges_e": {"Ru65": 1.01, "F69": -0.62}, "moments_muB": {"cell": 0.38, "Ru65": 0.01, "F69": 0.0}, "work_function_eV": 7.28, "d_band_centres_from_the_fermi_level_eV": {"Ru65": -1.54}, "cell's_moment_by_method_muB": {"r²SCAN+rVV10": 0.4, "rev-vdW-DF2": 0.0, "RPBE": 0.0}, "dipole_e_Å": -1.22}, {"state": "the path's start", "is": "a minimum", "energy_eV": 0.1, "lengths_Å": {"Ru65–F69": 2.87}, "other_bonds_since_the_reactants": "Ru51–F73 and Ru54–F70 formed, and Ru51–F69, Ru54–F77 and Ru59–F69 parted"}, {"state": "the path's end", "is": "a minimum", "energy_eV": -0.66, "lengths_Å": {"Ru65–F69": 1.99}, "bonded_neighbours_Å": {"Ru65": "F68 1.99, F69 1.99, O67 2.05, O66 2.06, Ru62 2.59, Ru63 2.60, Ru49 2.62, Ru55 2.62", "F69": "Ru65 1.99, Ru57 2.19"}, "bader_charges_e": {"Ru65": 1.13, "F69": -0.62}, "moments_muB": {"cell": 0.43, "Ru65": 0.04, "F69": 0.0}, "work_function_eV": 6.41, "dipole_e_Å": -0.78, "other_bonds_since_the_reactants": "Ru51–F73, Ru54–F70, Ru57–F77, Ru59–F75, Ru60–F68 and Ru64–F76 formed, and Ru51–F69, Ru54–F77, Ru59–F69 and Ru64–F73 parted"}, {"state": "the surface after the step", "is": "a minimum", "moments_muB": {"cell": -1.48}, "work_function_eV": 6.35, "cell's_moment_by_method_muB": {"r²SCAN+rVV10": 1.5, "rev-vdW-DF2": 0.0, "RPBE": 0.0}, "dipole_e_Å": -0.74}, {"state": "the leaving gas", "is": "a molecule of RuO₂F₂", "lengths_Å": {"Ru65–F69": 1.85}, "bonded_neighbours_Å": {"Ru65": "O67 1.66, O66 1.66, F69 1.85, F68 1.85", "F69": "Ru65 1.85"}, "bader_charges_e": {"Ru65": 2.23, "F69": -0.52}, "homo_lumo_gap_eV": {"r²SCAN+rVV10": 1.16}}]}, "structures": {"about": "Positions in Å of the reacting groups and the atoms that hold them, with the vacuum along +z. The minima and saddles are r²SCAN+rVV10's. The slab is periodic in its plane, so two bonded atoms may be printed a cell apart.", "the path's start": "Ru49 4.01 5.31 12.96; Ru55 1.37 5.32 12.98; Ru57 5.35 7.41 13.78; Ru60 0.08 3.22 13.77; Ru61 0.05 7.44 13.86; Ru62 2.65 3.23 13.77; Ru63 2.71 7.38 13.76; Ru64 5.35 3.26 13.87; Ru65 2.66 5.31 15.18; O66 1.54 7.02 15.27; O67 3.90 3.63 15.22; F68 2.43 5.07 17.01; F69 5.25 6.52 15.46", "the path's end": "Ru49 4.02 5.32 12.93; Ru55 1.38 5.31 12.93; Ru57 5.29 7.36 13.87; Ru60 0.11 3.27 13.86; Ru61 0.07 7.36 13.84; Ru62 2.70 3.18 13.72; Ru63 2.69 7.45 13.72; Ru64 5.32 3.25 13.82; Ru65 2.70 5.31 15.20; O66 1.55 7.01 15.25; O67 3.86 3.62 15.25; F68 0.98 4.37 15.55; F69 4.42 6.26 15.55"}, "notes_on_the_results": {"doubts": ["In r²SCAN+rVV10 this slab is slightly lower with weak magnetic moments, which are probably an artefact of the functional."]}, "run_times": ["search for an adatom's site with the learned potential PET-MAD and D3(BJ), 2 runs (77 atoms): 637 to 650 s each on 16 vCPUs (Intel Xeon).", "r²SCAN+rVV10 relaxation, with the learned potential PET-MAD choosing the steps, 14 runs (72 to 77 atoms): 223 to 6,787 s each on 16 vCPUs (AMD EPYC, AMD EPYC 9755, Intel Xeon, Intel Xeon 6975P-C).", "r²SCAN+rVV10 single point, with a search for lower electronic states, 16 runs (72 to 77 atoms): 2,190 to 9,990 s each on 16 vCPUs (AMD EPYC, AMD EPYC 9755, Intel Xeon, Intel Xeon 6975P-C, Intel Xeon Platinum 8259CL, Intel Xeon Platinum 8488C).", "r²SCAN+rVV10 relaxations of a molecule in the DFT code, from several shapes and spins (5 atoms): 1,783 s on 8 vCPUs (Intel Xeon).", "starts for a second search with the learned potential PET-MAD and D3(BJ), 2 runs (77 atoms): 387 to 391 s each on 8 vCPUs (AMD EPYC).", "searches for saddles and their ends with a learned potential, and not DFT, 2 runs (77 atoms): 16 to 19 s each on one shared H100.", "single points on a second search's paths with the learned potential PET-MAD and D3(BJ), 2 runs (77 atoms): 69 to 92 s each on 4 vCPUs (Intel Xeon).", "search for the step's paths with the learned potential PET-MAD and D3(BJ), 2 runs (77 atoms): 1,096 to 2,751 s each on 16 vCPUs (AMD EPYC).", "r²SCAN+rVV10 search for saddles and their ends in the DFT code, with the learned potential PET-MAD choosing the steps (77 atoms): 41,955 s on 16 vCPUs (AMD EPYC).", "relaxations with the learned potential PET-MAD and D3(BJ) (72 atoms): 282 s on 8 vCPUs (Intel Xeon).", "r²SCAN+rVV10 relaxation of a molecule in the DFT code, with the learned potential PET-MAD choosing the steps, 2 runs (5 atoms): 22 to 32 s each on 8 vCPUs (AMD EPYC, AMD EPYC 9755).", "r²SCAN+rVV10 single point of a molecule in the DFT code, with a search for lower electronic states, 2 runs (5 atoms): 61 to 85 s each on 8 vCPUs (AMD EPYC, AMD EPYC 9755).", "rev-vdW-DF2 single point of a molecule in the DFT code, with a search for lower electronic states (5 atoms): 52 s on 8 vCPUs (AMD EPYC 9755).", "RPBE single point of a molecule in the DFT code, with a search for lower electronic states (5 atoms): 26 s on 8 vCPUs (AMD EPYC 9755).", "rev-vdW-DF2 single point, with a search for lower electronic states, 2 runs (77 atoms): 614 to 709 s each on 16 vCPUs (AMD EPYC 9755).", "RPBE single point, with a search for lower electronic states, 2 runs (77 atoms): 571 to 718 s each on 16 vCPUs (AMD EPYC 9755, Intel Xeon 6975P-C).", "rev-vdW-DF2 single points on 2 structures in the DFT code, with a search for lower electronic states (77 atoms): 1,679 s on 16 vCPUs (Intel Xeon Platinum 8488C).", "RPBE single points on 2 structures in the DFT code, with a search for lower electronic states (77 atoms): 1,137 s on 16 vCPUs (Intel Xeon 6975P-C).", "r²SCAN+rVV10 force constants by finite differences in the DFT code, 3 runs (72 to 77 atoms): 4,088 to 8,071 s each on 16 vCPUs (AMD EPYC 9755, Intel Xeon 6975P-C).", "r²SCAN+rVV10 force constants by finite differences in the DFT code (5 atoms): 151 s on 8 vCPUs (AMD EPYC 9755)."]}